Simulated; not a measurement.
{"formula": "CrSb(PO4)2", "space_group": "P2_1/m", "property": "band gap", "method": {"name": "HSE06, without phonons or spin–orbit coupling, but for the values that name the coupling", "program": "dft", "known_error": "In our tests on 44 magnetic insulators of 3d metals, HSE06 missed the measured gap, mostly an edge of absorption, by 0.7 eV on average, and was usually too wide."}, "notes": ["Whether the gap is direct is judged in the zone of the magnetic cell, which is twice as large as the crystal's primitive cell and folds its bands.", "Excitations within a partly filled d shell can absorb light far below this gap.", "That is with the moments along c, and is only an estimate, since a magnet's band edges may be other states in the two methods.", "The remaining notes are on the crystal's structure and ground state.", "r²SCAN+U can choose the wrong magnetic order, or give one to a crystal that really has none."], "structure": {"cell": {"a": 4.828, "b": 5.802, "c": 10.993, "beta": 100.65}, "sites": [["Cr", "2e", 0.0476, 0.25, 0.3037], ["Sb", "2e", 0.4941, 0.25, 0.7704], ["P", "2e", 0.5609, 0.25, 0.126], ["P", "2e", 0.8854, 0.25, 0.5706], ["O", "2e", 0.2082, 0.25, 0.6126], ["O", "2e", 0.2805, 0.25, 0.1702], ["O", "2e", 0.5434, 0.25, 0.9904], ["O", "2e", 0.8181, 0.25, 0.4305], ["O", "4f", 0.2469, 0.5461, 0.8062], ["O", "4f", 0.244, 0.537, 0.3744]], "relaxed_in": "r²SCAN+U (U = 1 eV on Cr)", "starting_structure": "a calculated one from the Materials Project"}, "values": {"band_gap_eV": 4.09, "gap_type": "direct", "least_direct_gap_eV": 4.09, "band_gap_with_spin_orbit_eV": 4.08, "sizes_of_the_largest_moments_within_atomic_spheres_μB": {"Cr": 2.43}}, "ground_state": {"method": "r²SCAN+U", "program": "dft", "energy_above_hull_meV_per_atom": 83, "band_gap_eV": 2.89, "band_gap_with_spin_orbit_eV": 2.88, "magnetic_order": "antiferromagnetic"}, "notes_on_the_results": {"notes": ["The gap with spin–orbit coupling is HSE06's, less the 0.01 eV that the coupling takes from the gap in r²SCAN+U on this structure."]}, "run_times": {"this_property": ["HSE06 single point with band energies (48 atoms, 12 k-points, bands at 7 k-points, spin-polarised): 62 s on 32 vCPUs (AMD EPYC)."]}}